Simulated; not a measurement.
{"title": "A matched pair for the selective deposition of Ru: Ru(tmm)(CO)₃, with EtOH as the inhibitor, on oxidised Ru and on SiO₂", "precursor": "Ru(tmm)(CO)₃ [tricarbonyl(trimethylenemethane)ruthenium]", "inhibitor": "EtOH [ethanol]", "co-reactant": "H₂ [hydrogen]", "series": ["Selective deposition: Ru(tmm)(CO)₃ [tricarbonyl(trimethylenemethane)ruthenium], after EtOH [ethanol], on two surfaces. The first is each member in turn, and the second is amorphous SiO₂ with 4.1 OH per nm²", "Selective deposition: Ru(tmm)(CO)₃ [tricarbonyl(trimethylenemethane)ruthenium], after each inhibitor, on two surfaces. The first is a disordered RuO₂ layer on Ru(0001), with 3.8 OH per nm² (a model of ruthenium's native oxide), and the second is amorphous SiO₂ with 4.1 OH per nm²"], "method": "Plane-wave PAW DFT, on periodic slabs. Learned potentials quenched any glass and proposed the poses and paths, and r²SCAN+rVV10 refined the lowest, so it gives the structures, bond lengths and charges. The other functionals' energies are single points on those structures, with hybrids only where the slab has a gap. A lower pose or path may exist, and only a few sorts of first reaction were searched. On a layer those were up to three sorts at what is left of the surface, and one attack on the inhibitor.", "known_errors": "Such calculations failed our test of whether they predict a measured selectivity. A kinetic rule, which we fixed beforehand, turned their energies into a call of growth on one surface, on the other, or with no selectivity. It was right for 22 of 50 published cases (44%), where always saying “no selectivity” is right for 25. Of the 25 selective cases it got 6 and had 3 backwards, and it called 9 of the other 25 selective. Where all the functionals agreed it was right for 19 of 38. On 24 further cases it got 11, as does that same guess. This tests the slabs, the energies and that rule together, and says nothing of any one energy's accuracy. The simpler comparisons of rates that are given here weren't tested themselves, and neither they nor the methods' agreement should be read as a forecast of whether or where a film grows. Each surface is one small, ideal patch, which is taken to stay as it is. A rate is that of the most reactive site that was found, however scarce, so a face with few such sites can seem as reactive as one with many. Steps, grain boundaries, dirt, later reactions, the precursor's decomposition in the gas and the growth of nuclei are left out, so a ratio of first steps' rates isn't a film's selectivity. This method's transition states missed our check against measurements: r²SCAN+rVV10 put 18 of 19, mostly of small molecules on silicon and metals, lower against the gas than experiments do, and was off by 0.38 eV on average (76% of their mean size, or 3.7 decades in a rate at 250 °C), and rev-vdW-DF2 by 0.30 eV (59%). A second check judged r²SCAN+rVV10's mean errors by pass marks that we fixed beforehand. Its measurements are mostly of small molecules, and its desorptions mostly of weakly bound ones, near 200 K. The 55 free-energy barriers to desorption from metals were 22% off, mostly too high, which passes, but is no better than guessing one value for all (rev-vdW-DF2 was 30% off, mostly too low, and misses). Without Au and Ag r²SCAN+rVV10's error is 32%, which would miss. The 31 on bare oxides and graphite were 18% off, which passes (rev-vdW-DF2 was 29% off, and misses). The 20 prefactors of desorption were 1.5 decades off, mostly too high, which only just passes, but is no better than guessing one value for all. The 16 free-energy barriers to a first reaction on metals were 26% off, mostly too low, which misses (rev-vdW-DF2 was 26% off, mostly too low, and misses). The 14 free-energy barriers to a layer's decomposition on metals were 51% off, mostly too high, which misses, and is no better than guessing one value for all (rev-vdW-DF2 was 50% off, and misses). The worst was four times too high, in a perfect layer that left its fragments no free site, and 3 more layers gave no value. The 10 chances that a precursor reacts at a collision were 4.2 decades off, too high in 8, which misses, and is no better than guessing one value for all (rev-vdW-DF2 was 4.0 decades off, too high in 8, and misses). About half of those references are our estimates from the dose that saturates a face, whereas the calculation is for its best site. The 12 chances that H₂ or CH₄ reacts at a collision with a metal were 1.6 decades off, too high in 12, which passes (rev-vdW-DF2 was 1.0 decades off, too high in 10, and passes). The 43 full layers' densities were 27% off, which misses. On metals the outcome was right for 42 of 43 molecules that react on heating, and 18 of 27 that leave whole, which misses. Another 5 of its slowest cases hadn't ended. No rate was checked for a precursor of Mo, Ru or Hf, on a native oxide, or for any precursor on a layer. The SiO₂ slab isn't in its lowest form. The values here count from the slab as it was prepared, unless they say otherwise.", "definitions": "Energies are electronic ones, in eV, with no zero-point term. A binding energy, a top and a reaction energy count from the surface and the molecule apart, and are negative where they lie lower. A reaction's top is its highest saddle, or what stands in for one, and its products may lie higher still. Its barrier is that top above the whole molecule's bound state, as it's given. No barrier was searched between that state and the gas or a path's start, so the desorption barrier is taken as the binding's size. A reaction's values are those of the site where its path was followed, and its product may lie lower at another. A table of the fastest reaction's rates takes each method's own fastest at each temperature. But on a layer each reaction's way in from the gas was followed too, and gives the top where it's the harder step. A layer's loss counts from the intact layer, with any co-reactant apart. It's that of one of the better-held molecules, so a weaker one may go sooner, and the last ones later. A method that has no value for it is given r²SCAN+rVV10's in the fates. Those and the uptakes are a freshly dosed layer's, before any co-reactant. A star marks what is bound to the surface, and ·H a molecule or ligand that has taken up a hydrogen.", "rates": {"about": "Rates are by transition-state theory, from each named method's energies on r²SCAN+rVV10's structures, with a value for each temperature. The spread is the range of the methods' logarithms. rev-vdW-DF2 and optB88-vdW are close kin, so their agreement shows little. Gases are ideal, with their translation, rigid rotation, symmetry number and spin. Calculated vibrations are r²SCAN+rVV10's harmonic ones, of the whole molecule and of the surface's light atoms that it engages. A small imaginary one counts as real, and any under 50 cm⁻¹ is raised to that. Estimated vibrations come from a rule of ours, which turns a gas's rigid motions into soft vibrations and is fitted to calculated ones, so their prefactors are only typical ones. On 919 calculated states, most of them outside that fit, it misses the free energy's thermal part by 12% on average (about 13-fold in a rate at 280 °C), and by far more with bulky ligands, so it's shifted to match a like calculated state where there is one. For a bulky precursor that is bonded or reacting on an insulator's layer, that shift instead comes from fits of ours to how tightly its structure is held, made on about 4,000 calculated states. With each face left out in turn, they miss those states' thermal part by 5% on average (about threefold in a rate at 250 °C). They're less sure in the most crowded states, and at a top that is no saddle. On a conductor's layer the same fits are used, and are less sure, since they were made on insulators. They're corrected there by half of their mean miss on the clean face, for that precursor or else for others. Every site is taken to cover 0.2 nm², to match the calculated one, to ignore its neighbours and to trap each molecule that strikes it while it's empty. Desorption follows from that by detailed balance. “At once” marks a constant over kT/h, about 10¹³ s⁻¹, where this theory fails and no spread is given. A reaction's rate is how fast an unreacted site is converted for good, if that were its only reaction. A product can fall back until its by-product leaves, or until a further step uses it up, which is assumed to take a second. Only the time that a site spends unreacted is counted, so a rate can exceed that step's. A layer's group that leaves as a molecule counts as lost only once it's in the gas. The rate includes the wait for a molecule, so it can't exceed the collisions, and methods that all reach that limit may still differ on the barrier. Tunnelling, other conformers and a weakly bound molecule's free gliding are left out, so the spread isn't the whole error. These are single steps on an ideal face, and not rates of growth.", "celsius": [150, 250, 350], "pressures_Pa": {"precursor": 10, "inhibitor": 100, "co-reactant": 100}}, "surfaces": {"oxidised Ru": {"is": "a disordered RuO₂ layer on Ru(0001), with 3.8 OH per nm² (a model of ruthenium's native oxide)", "note": "This is one patch of 1.6 nm², whose sites differ from each other and from other patches', and it has many forms of much the same energy. Its thickness and oxygen content were set, and not calculated. In r²SCAN+rVV10 some of its Ru have weak moments, which weren't checked against a measurement.", "work_function_eV": {"r²SCAN+rVV10": 5.54}}, "SiO₂": {"is": "amorphous SiO₂ with 4.1 OH per nm²", "note": "This is one patch of 1.5 nm² of one glass, whose sites differ from each other and from other patches'. It has strained small rings, and hollows about 5 Å deep.", "its_form_here": "These are the values of another form of the surface, 0.02 eV below the prepared one in r²SCAN+rVV10, to which it relaxed once a molecule was taken off.", "slab's_band_edges_from_the_vacuum_eV": {"r²SCAN+rVV10": {"highest_filled": -7.92, "lowest_empty": -1.73}, "HSE06-D3(BJ)": {"highest_filled": -8.86, "lowest_empty": -1.55}}}}, "precursor_on_the_clean_surfaces": {"oxidised Ru": {"cell": "1.57 nm², 132 atoms before the gas, 1×1 k-points and 540 eV", "whole_molecule": {"held_by": "3 bonds between its C and the face's Ru and 1 bond between its Ru and the face's O", "shortest_distances_Å": {"its C to the face's Ru": 1.89, "its Ru to the face's O": 1.97}, "its_most_stretched_bond": "Ru–C, by 44%", "bader_charge_of_the_bound_molecule_e": 0.23, "binding_energy_eV": {"r²SCAN+rVV10": -1.14, "rev-vdW-DF2": -0.59, "optB88-vdW": -0.79, "spread": "0.55 eV (48%)"}, "vibrations": "calculated", "desorption": {"log10_prefactor_per_second_at_250_C": 19.6, "log10_rate_constant_per_second": {"r²SCAN+rVV10": [7.1, 9.5, 11.1], "rev-vdW-DF2": ["at once", "at once", "at once"], "optB88-vdW": [11.3, 12.9, "at once"]}}}, "fastest_reaction_by_r²SCAN+rVV10_at_250_C": {"equation": "O–H* + Ru(tmm)(CO)₃ → O–Ru(CO)₃(tmm·H)*", "sort": "addition of the face's O–H to its tmm ligand and its Ru", "lengths_at_its_top_Å": {"O–H, parting": 1.0, "H–C, forming": 1.8, "Ru–O, forming": 2.73}, "bader_charge_of_the_gas's_atoms_at_its_end_e": 0.48, "reaction_energy_eV": {"r²SCAN+rVV10": -1.54, "rev-vdW-DF2": -1.25, "optB88-vdW": -1.56, "spread": "0.31 eV (20%)"}, "vibrations": "calculated", "log10_prefactor_per_second_at_250_C": 14.5}, "other_reactions": [{"equation": "Ru(tmm)(CO)₃ → Ru(tmm)(CO)₂* + CO*, and then CO leaves to the gas", "r²SCAN+rVV10": {"reaction_energy_with_the_by_product_in_the_gas_eV": 0.74}}, {"equation": "Ru(tmm)(CO)₃ → C₇H₅O₃Ru* + H*, by C–H scission", "r²SCAN+rVV10": {"reaction_energy_eV": -0.24}}, {"equation": "Ru(tmm)(CO)₃ → Ru(tmm)(CO)₂* + CO", "r²SCAN+rVV10": {"reaction_energy_with_the_by_product_in_the_gas_eV": 0.33, "the_same_with_the_product_settled_to_a_lower_form_which_the_rates_do_not_use_eV": -0.47}}, {"equation": "Ru(tmm)(CO)₃ → Ru(CO)₃* + tmm*", "r²SCAN+rVV10": {"reaction_energy_eV": -0.67}}]}, "SiO₂": {"cell": "1.45 nm², 101 atoms before the gas, 1×1 k-points and 540 eV", "whole_molecule": {"held_by": "1 hydrogen bond between its O and the face's H", "shortest_distances_Å": {"its O to the face's H": 2.04}, "bader_charge_of_the_bound_molecule_e": 0.04, "binding_energy_eV": {"r²SCAN+rVV10": -0.86, "rev-vdW-DF2": -0.73, "optB88-vdW": -1.06, "HSE06-D3(BJ)": -0.93, "ωB97M-V": -0.89, "spread": "0.33 eV (38%)"}, "vibrations": "calculated", "desorption": {"log10_prefactor_per_second_at_250_C": 17.6, "log10_rate_constant_per_second": {"r²SCAN+rVV10": [8.8, 10.5, 11.6], "rev-vdW-DF2": [10.3, 11.7, 12.7], "optB88-vdW": [6.3, 8.5, 9.9], "HSE06-D3(BJ)": [7.9, 9.8, 11.0], "ωB97M-V": [8.4, 10.2, 11.4], "spread": [4.0, 3.2, 2.8]}}}, "fastest_reaction_by_r²SCAN+rVV10_at_250_C": {"equation": "O–H* + Ru(tmm)(CO)₃ → O–Ru(CO)₃(tmm·H)*", "doubts": ["Some of these results are doubtful; see the notes after them."], "sort": "addition of the face's O–H to its tmm ligand and its Ru", "lengths_at_its_top_Å": {"O–H, parting": 1.51, "H–C, forming": 1.3, "Ru–O, forming": 3.41}, "bader_charge_of_the_gas's_atoms_at_its_end_e": 0.73, "reaction_energy_eV": {"r²SCAN+rVV10": -1.23, "rev-vdW-DF2": -1.05, "optB88-vdW": -1.39, "HSE06-D3(BJ)": -1.19, "ωB97M-V": -1.33, "spread": "0.34 eV (28%)"}, "vibrations": "calculated", "log10_prefactor_per_second_at_250_C": 12.0, "notes_on_the_results": {"doubts": ["By r²SCAN+rVV10 at 250 °C its product mostly falls back, so its rate rests on the assumed further step, and would be higher if that is quicker.", "Its reaction energy is that of a lower form of the product, to which no way was calculated."]}}, "other_reactions": [{"equation": "Ru(tmm)(CO)₃ → Ru(tmm)(CO)₂* + CO", "doubts": ["Some of these results are doubtful; see the notes after them."], "r²SCAN+rVV10": {"reaction_energy_with_the_by_product_in_the_gas_eV": 0.93}, "notes_on_the_results": {"doubts": ["Its saddle is very loose, or another motion's."]}}]}}, "inhibitor_on_the_clean_surfaces": {"oxidised Ru": {"cell": "1.57 nm², 132 atoms before the gas, 1×1 k-points and 540 eV", "whole_molecule": {"held_by": "1 bond between its O and the face's Ru and 1 hydrogen bond between its H and the face's O", "shortest_distances_Å": {"its O to the face's Ru": 2.12, "its H to the face's O": 1.55}, "its_most_stretched_bond": "O–H, by 5%", "bader_charge_of_the_bound_molecule_e": 0.15, "binding_energy_eV": {"r²SCAN+rVV10": -1.56, "rev-vdW-DF2": -1.28, "optB88-vdW": -1.4, "spread": "0.28 eV (18%)"}, "vibrations": "calculated", "desorption": {"log10_prefactor_per_second_at_250_C": 17.6, "log10_rate_constant_per_second": {"r²SCAN+rVV10": [0.1, 3.4, 5.7], "rev-vdW-DF2": [3.3, 6.1, 7.9], "optB88-vdW": [1.9, 4.9, 6.9], "spread": [3.2, 2.7, 2.2]}}}, "fastest_reaction_by_r²SCAN+rVV10_at_250_C": {"equation": "OH* + EtOH → OEt* + H₂O", "doubts": ["Some of these results are doubtful; see the notes after them."], "sort": "condensation of its O–H with the face's O–H group", "lengths_at_its_top_Å": {"O–H, parting": 0.99, "H–O, forming": 1.67, "Ru–O, forming": 3.11}, "desorption_barrier_of_the_by_product_eV": {"r²SCAN+rVV10": 1.73, "rev-vdW-DF2": 1.53, "optB88-vdW": 1.56, "spread": "0.20 eV (12%)"}, "vibrations": "calculated", "log10_prefactor_per_second_at_250_C": 12.8, "notes_on_the_results": {"doubts": ["Another proposed path, which might be lower, came to nothing in DFT."]}}, "other_reactions": [{"equation": "EtOH → OEt* + H*, by O–H scission", "doubts": ["Some of these results are doubtful; see the notes after them."], "notes_on_the_results": {"doubts": ["At 250 °C its product mostly falls back.", "Its product is only a shoulder just past the saddle, and no settled form of it was found."]}}, {"equation": "EtOH → C₂H₅O* + H*, by C–H scission", "doubts": ["Some of these results are doubtful; see the notes after them."], "notes_on_the_results": {"doubts": ["At 250 °C its product mostly falls back.", "Its reaction energy is that of a lower form of the product, to which no way was calculated."]}}]}, "SiO₂": {"cell": "1.45 nm², 101 atoms before the gas, 1×1 k-points and 540 eV", "whole_molecule": {"held_by": "1 hydrogen bond between its O and the face's H and 1 hydrogen bond between its H and the face's O", "shortest_distances_Å": {"its O to the face's H": 1.59, "its H to the face's O": 1.91}, "bader_charge_of_the_bound_molecule_e": 0.04, "binding_energy_eV": {"r²SCAN+rVV10": -1.0, "rev-vdW-DF2": -0.98, "optB88-vdW": -1.11, "HSE06-D3(BJ)": -1.01, "ωB97M-V": -0.96, "spread": "0.15 eV (15%)"}, "vibrations": "calculated", "desorption": {"log10_prefactor_per_second_at_250_C": 17.0, "log10_rate_constant_per_second": {"r²SCAN+rVV10": [6.3, 8.3, 9.7], "rev-vdW-DF2": [6.5, 8.5, 9.9], "optB88-vdW": [5.0, 7.3, 8.8], "HSE06-D3(BJ)": [6.1, 8.2, 9.6], "ωB97M-V": [6.7, 8.7, 10.0], "spread": [1.7, 1.4, 1.2]}}}, "fastest_reaction_by_r²SCAN+rVV10_at_250_C": {"equation": "OH* + EtOH → OEt* + H₂O", "doubts": ["Some of these results are doubtful; see the notes after them."], "sort": "condensation of its O–H with the face's O–H group", "lengths_at_its_top_Å": {"O–H, parting": 1.16, "Si–O, forming": 1.79, "H–O, forming": 1.18}, "desorption_barrier_of_the_by_product_eV": "The products lie under 0.1 eV higher apart than where the path ended, which may be a strained state.", "vibrations": "calculated", "log10_prefactor_per_second_at_250_C": 11.5, "notes_on_the_results": {"doubts": ["A stretch of its way has no located saddle, and a higher one may lie there.", "One of its bonds parts where no saddle was located, so its saddle is that of another stage."]}}, "other_reactions": [{"equation": "EtOH → OEt* + H*, by O–H scission, opening one of the face's Si–O bonds", "notes_on_the_results": {"doubts": ["At 250 °C its product mostly falls back.", "A path with a saddle 0.37 eV lower was passed over, for its poorer product or its other stages."]}}]}}, "inhibitor_layers": {"oxidised Ru": {"form": "a layer of C₂H₅O from EtOH, held by O–Ru bonds, in place of some of the face's OH (EtOH + OH* → C₂H₅O* + H₂O)", "doubts": ["Some of these results are doubtful; see the notes after them."], "molecules_in_the_cell": 6, "molecules_per_nm2": 3.8, "height_Å": 2.5, "bonds_to_the_face": {"O–Ru": {"for_each_molecule": 2.0, "mean_Å": 2.09}}, "share_of_the_face_hidden_from_above": 0.67, "widest_opening_from_above_Å": 3.5, "widest_opening_with_one_missing_Å": 4.1, "energy_of_adding_the_first_eV": {"r²SCAN+rVV10": -0.41, "rev-vdW-DF2": -0.36, "optB88-vdW": -0.44, "spread": "0.08 eV (20%)"}, "loss_by_heat": {"equation": "C₂H₅O* → C₂H₄O + H*", "reaction_energy_with_the_by_product_in_the_gas_eV": {"r²SCAN+rVV10": 0.83, "rev-vdW-DF2": 0.8, "optB88-vdW": 0.87, "spread": "0.07 eV (8%)"}, "vibrations": "calculated", "log10_rate_per_molecule_per_second": {"r²SCAN+rVV10": [0.4, 2.9, 4.5], "rev-vdW-DF2": [0.6, 3.0, 4.6], "optB88-vdW": [0.0, 2.5, 4.2], "spread": [0.6, 0.5, 0.4]}}, "loss_by_H₂": {"equation": "C₂H₅O* + H₂ → EtOH + H*", "doubts": ["An estimate of a top's vibrations is raised by 0.07 eV at 500 K, which is the median excess of the calculated ones in like losses.", "Some of these results are doubtful; see the notes after them."], "reaction_energy_with_the_by_product_in_the_gas_eV": {"r²SCAN+rVV10": 0.3, "rev-vdW-DF2": 0.26, "optB88-vdW": 0.36, "spread": "0.10 eV (33%)"}, "vibrations": "calculated and estimated", "log10_rate_per_molecule_per_second": {"r²SCAN+rVV10": [-3.9, -2.3, -1.3], "rev-vdW-DF2": [-4.1, -2.5, -1.4], "optB88-vdW": [-3.3, -1.8, -0.8], "spread": [0.8, 0.7, 0.6]}, "notes_on_the_results": {"doubts": ["Its top has no imaginary vibration among the atoms that were moved, so it's very flat, or needs more of the face to move.", "Its saddle is very loose, or another motion's."]}}, "notes_on_the_results": {"doubts": ["Its first molecule's energy is -0.41 eV in r²SCAN+rVV10, where the separate calculation of its reactions on the clean face gave +0.47, at another site or in another pose or cell.", "The program warned of the cell with 5 molecules (changed order).", "The program warned of the cell with 6 molecules (changed order)."]}}, "SiO₂": {"form": "a layer of C₂H₅O from EtOH, held by O–Si bonds, in place of some of the face's OH (EtOH + OH* → C₂H₅O* + H₂O)", "molecules_in_the_cell": 5, "molecules_per_nm2": 3.4, "height_Å": 2.1, "bonds_to_the_face": {"O–Si": {"for_each_molecule": 1.0, "mean_Å": 1.61}}, "hydrogen_bonds": {"the face's O–H to its O": {"for_each_molecule": 0.2, "mean_Å": 2.04}}, "share_of_the_face_hidden_from_above": 0.62, "widest_opening_from_above_Å": 4.2, "widest_opening_with_one_missing_Å": 4.8, "face's_protons_left_in_the_cell": {"O–H": 1}, "energy_of_adding_the_first_eV": {"r²SCAN+rVV10": -0.2, "rev-vdW-DF2": -0.21, "optB88-vdW": -0.29, "HSE06-D3(BJ)": -0.23, "ωB97M-V": -0.24, "spread": "0.09 eV (45%)"}, "loss_by_heat": {"equation": "C₂H₅O* + H* → EtOH", "doubts": ["Some of these results are doubtful; see the notes after them."], "reaction_energy_with_the_by_product_in_the_gas_eV": {"r²SCAN+rVV10": 2.22, "rev-vdW-DF2": 2.04, "optB88-vdW": 2.22, "HSE06-D3(BJ)": 2.13, "ωB97M-V": 2.23, "spread": "0.19 eV (9%)"}, "vibrations": "calculated", "log10_rate_per_molecule_per_second": {"r²SCAN+rVV10": [-8.2, -3.4, -0.4], "rev-vdW-DF2": [-6.0, -1.8, 0.8], "optB88-vdW": [-8.2, -3.4, -0.2], "HSE06-D3(BJ)": [-7.1, -2.7, 0.0], "ωB97M-V": [-8.3, -3.6, -0.7], "spread": [2.3, 1.8]}, "notes_on_the_results": {"doubts": ["Another proposed path, which might be lower, came to nothing in DFT.", "The step C₂H₅O* + H* → EtOH uses up a cell's 1 remaining acidic H, so by itself it can take at most 1 of its 5 molecules, and only thins the layer."]}}, "loss_by_H₂": {"equation": "C₂H₅O* + H₂ → EtOH + H*", "doubts": ["Some of these results are doubtful; see the notes after them."], "reaction_energy_with_the_by_product_in_the_gas_eV": {"r²SCAN+rVV10": 1.33, "rev-vdW-DF2": 1.22, "optB88-vdW": 1.37, "HSE06-D3(BJ)": 1.21, "ωB97M-V": 1.31, "spread": "0.16 eV (12%)"}, "vibrations": "calculated", "log10_rate_per_molecule_per_second": {"r²SCAN+rVV10": [-22.4, -17.4, -14.0], "rev-vdW-DF2": [-21.8, -16.9, -13.6], "optB88-vdW": [-22.5, -17.4, -14.0], "HSE06-D3(BJ)": [-22.2, -17.2, -13.8], "ωB97M-V": [-23.6, -18.4, -14.8], "spread": [1.8, 1.2]}, "notes_on_the_results": {"doubts": ["One of its bonds parts where no saddle was located, so its saddle is that of another stage."]}}, "notes_on_the_results": {"doubts": ["By r²SCAN+rVV10 this form wouldn't be taken up in 100 s at 100 Pa and then stay for a second, between 100 and 300 °C, so the layer may not form."]}}}, "precursor_on_a_full_layer": {"oxidised Ru": {"note": "These take the layer as given, though r²SCAN+rVV10 doesn't show it to stay at 150 or 250 or 350 °C.", "cell": "1.57 nm², with 168 atoms in the slab and its layer, 1×1 k-points and a cutoff of 540 eV", "not_searched": ["The layer leaves no site for addition of the face's O–H to its tmm ligand and its Ru.", "The clean face's reaction Ru(tmm)(CO)₃ → Ru(CO)₃* + tmm* wasn't searched here.", "The clean face's reaction Ru(tmm)(CO)₃ → C₇H₅O₃Ru* + H*, by C–H scission wasn't searched here.", "The clean face's reaction Ru(tmm)(CO)₃ → Ru(tmm)(CO)₂* + CO*, and then CO leaves to the gas wasn't searched here."], "whole_molecule": {"held_by": "no bond or hydrogen bond, going by distances", "shortest_distances_Å": {"its H to the face's O": 2.28}, "height_of_its_Ru_above_the_undisturbed_layer's_highest_heavy_atom_Å": 1.2, "bader_charge_of_the_bound_molecule_e": 0.01, "binding_energy_eV": {"r²SCAN+rVV10": -0.77, "rev-vdW-DF2": -0.64, "optB88-vdW": -0.92, "spread": "0.28 eV (36%)"}, "vibrations": "estimated", "desorption": {"log10_prefactor_per_second_at_250_C": 17.6, "log10_rate_constant_per_second": {"r²SCAN+rVV10": [9.7, 11.2, 12.2], "rev-vdW-DF2": [11.2, 12.4, "at once"], "optB88-vdW": [7.9, 9.8, 11.0], "spread": [3.3, 2.6, null]}}}}, "SiO₂": "It wasn't calculated, since this layer isn't shown to stay at any of these temperatures, by any of the methods."}, "precursor_on_a_layer_with_one_molecule_missing": {"oxidised Ru": {"note": "These take the layer as given, though r²SCAN+rVV10 doesn't show it to stay at 150 or 250 or 350 °C.", "cell": "1.57 nm², with 162 atoms in the slab and its layer, 1×1 k-points and a cutoff of 540 eV", "not_searched": ["The clean face's reaction Ru(tmm)(CO)₃ → Ru(CO)₃* + tmm* wasn't searched here.", "The clean face's reaction Ru(tmm)(CO)₃ → C₇H₅O₃Ru* + H*, by C–H scission wasn't searched here.", "The clean face's reaction Ru(tmm)(CO)₃ → Ru(tmm)(CO)₂* + CO*, and then CO leaves to the gas wasn't searched here."], "whole_molecule": {"held_by": "bonding of its C to the face's Ru and bonding of its Ru to the face's O", "shortest_distances_Å": {"its Ru to the face's O": 2.14, "its C to the face's Ru": 2.11}, "height_of_its_Ru_above_the_undisturbed_layer's_highest_heavy_atom_Å": -1.0, "bader_charge_of_the_bound_molecule_e": 0.54, "binding_energy_eV": {"r²SCAN+rVV10": -1.21, "rev-vdW-DF2": -0.64, "optB88-vdW": -1.0, "spread": "0.57 eV (47%)"}, "vibrations": "estimated", "desorption": {"log10_prefactor_per_second_at_250_C": 19.0, "log10_rate_constant_per_second": {"r²SCAN+rVV10": [5.8, 8.3, 10.0], "rev-vdW-DF2": [12.6, "at once", "at once"], "optB88-vdW": [8.3, 10.4, 11.7], "spread": [6.8, null, null]}}}, "other_reactions": [{"equation": "O–H* + Ru(tmm)(CO)₃ → O–Ru(CO)₃(tmm·H)*", "r²SCAN+rVV10": {"reaction_energy_eV": -0.74}, "notes_on_the_results": {"doubts": ["At 250 °C its product mostly falls back."]}}, {"equation": "[C₂H₅O]* + Ru(tmm)(CO)₃ → [C₂H₅O]Ru(tmm)(CO)₂* + CO, where the inhibitor's group is in square brackets", "r²SCAN+rVV10": {"reaction_energy_with_the_by_product_in_the_gas_eV": 1.47}}]}, "SiO₂": "It wasn't calculated, since this layer isn't shown to stay at any of these temperatures, by any of the methods."}, "comparison": {"about": "These are calculated steps on ideal slabs, and no forecast of whether or where a film grows, even where the methods agree. A rule that we built on such steps called 22 of 50 published cases of selective deposition rightly (44%), where always saying “no selectivity” gets 25. What follows comes from the same states as the rates above. The precursor's uptake is how often an empty site gains it for at least a second. Where the bound molecule stays that long, every collision is assumed to count, less any that a calculated saddle before that state turns back. Otherwise it's the collisions times the chance of its likeliest reaction that leaves its central atom there. It has a range where a product can fall back or carry that atom off, or where the whole molecule, if it ignored its neighbours, would fill most sites but leaves within a second, as the further step that uses that state up takes a second or no time. Where r²SCAN+rVV10 has a by-product leave within that second, its calculated exit is the further step, and gives no range. By our own criterion the inhibitor stays where a lone molecule takes the layer's form within 100 s at 100 Pa, and then can't return to the gas within a second. A form that loses an H to a metal, or an acidic one to a bare metallic nitride's N or a metal's adsorbed O (whose hop to the metal is assumed), stays instead unless it's over 0.2 eV uphill in free energy, with that H adsorbed or gone as H₂ at 0.1 Pa, and always where we lack the H's energy. The layer is then taken to be complete, unless heat removes one of its molecules, or takes one over the top of a scission on a metal (other than a β hydrogen's), within a second, which may only thin it, and the precursor then has no rate. Nor has it where a form that wouldn't last crosses such a top, or loses one of two fragments other than H, sooner than it returns to the gas. Otherwise, where no form stays the surface is taken to be clean, though a few molecules may still break there, and where only another form does, whose layer wasn't calculated, the precursor has no rate. A layer is full by our own cut-off on what a further molecule gains, and a missing molecule's site is as it was before the inhibitor came. Further bonds, cross-links and reactions of a molecule's leftover ligands are left out, and only a few sorts of loss were searched. A form that has given off a by-product is assumed not to return, though on a hydroxylated oxide it might, by taking a neighbouring OH's proton.", "the_inhibitor's_fate": {"oxidised Ru": {"r²SCAN+rVV10": ["has no known fate (its layer's energies and a lone molecule's disagree)", "thins or decomposes", "thins or decomposes"], "rev-vdW-DF2": ["has no known fate (its layer's energies and a lone molecule's disagree)", "thins or decomposes", "thins or decomposes"], "optB88-vdW": ["has no known fate (its layer's energies and a lone molecule's disagree)", "thins or decomposes", "thins or decomposes"]}, "SiO₂": {"r²SCAN+rVV10": ["reacts too slowly to stay", "reacts too slowly to stay", "reacts too slowly to stay"], "rev-vdW-DF2": ["reacts too slowly to stay", "reacts too slowly to stay", "reacts too slowly to stay"], "optB88-vdW": ["reacts too slowly to stay", "reacts too slowly to stay", "reacts too slowly to stay"], "HSE06-D3(BJ)": ["reacts too slowly to stay", "reacts too slowly to stay", "reacts too slowly to stay"], "ωB97M-V": ["reacts too slowly to stay", "reacts too slowly to stay", "reacts too slowly to stay"]}}, "log10_of_the_precursor's_uptake_on_oxidised Ru_over_that_on_SiO₂": {"without the inhibitor": {"r²SCAN+rVV10": [2.9, 3.1, "0.5 to 4.8"], "rev-vdW-DF2": ["0.7 to 2.5", "-1.2 to 4.7"], "optB88-vdW": [1.0, "0.4 to 2.1", "-1.5 to 4.3"]}}, "at_250_C": {"the inhibitor": "By r²SCAN+rVV10, on oxidised Ru the inhibitor thins or decomposes, and on SiO₂ it reacts too slowly to stay. On oxidised Ru heat removes a better-held molecule of the layer in about 10^-3 s (C₂H₅O* → C₂H₄O + H*, +0.8 eV). What that leaves can differ from the calculated gap. On oxidised Ru H₂ removes a better-held molecule of the layer in very roughly 10^2 s (C₂H₅O* + H₂ → EtOH + H*, +0.3 eV). What that leaves can differ from the calculated gap. On SiO₂ the inhibitor would react in about 10^2.5 s, so a longer dose or a slightly lower barrier would leave some of it.", "without the inhibitor": "By r²SCAN+rVV10, on oxidised Ru the precursor is taken up by reacting (O–H* + Ru(tmm)(CO)₃ → O–Ru(CO)₃(tmm·H)*), at about 10^-1 s⁻¹. On oxidised Ru that reaction may have an easier way than the one that is given, so the rate may be too low. On SiO₂ the precursor is taken up by reacting (O–H* + Ru(tmm)(CO)₃ → O–Ru(CO)₃(tmm·H)*), at about 10^-4 s⁻¹. Its calculated uptake is at least tenfold faster on oxidised Ru by r²SCAN+rVV10, but left undecided between the two by rev-vdW-DF2 and optB88-vdW."}}, "run_times": {"about": "Measured hours of all the calculations that this pair draws on, most of which other records share. A card is a GPU.", "programs": ["dft", "dft", "PET-MAD-S 1.6.0", "PET-OMat-S 1.0.0", "dft-python", "dft-python", "simple-dftd3 1.7"], "r²SCAN+rVV10": {"core_hours": 5336.33, "card_hours": 4.92}, "rev-vdW-DF2": {"core_hours": 312.5}, "optB88-vdW": {"core_hours": 347.13}, "HSE06-D3(BJ)": {"core_hours": 1.59, "card_hours": 0.15}, "ωB97M-V": {"core_hours": 5.57, "card_hours": 0.31}, "searches, and other runs": {"core_hours": 1907.09, "card_hours": 0.29}}}